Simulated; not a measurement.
{"formula": "Li2SO4·H2O", "space_group": "P2_1", "property": "the band gap in LAK, TASK, mTASK or HLE17, semilocal stand-ins for a hybrid", "method": {"name": "a meta-GGA made for gaps, starting from the crystal as relaxed in r²SCAN", "program": "VASP 6.6.1", "settings": {"functional": "TASK"}, "run_in": "TASK", "in_general": "Each meta-GGA is self-consistent on the ground state's structure and magnetic order, without spin–orbit coupling. In our tests against measured gaps, mean errors for s–p semiconductors and wide-gap insulators were: TASK +0.1 and −0.5 eV, mTASK +0.4 and +0.5, LAK −0.2 and −2.4, HLE17 −0.3 and −1.7, and r²SCAN −0.6 and −2.5. All were low for oxides with empty d shells, and TASK averaged −0.7 in oxides and fluorides. VASP gives the levels, and our own scripts find the band edges. Any check in GPAW calls Libxc through a wrapper of our own for LAK and HLE17, and makes some of its PAW files afresh."}, "values": {"band_gap_in_TASK_in_eV": 8.84, "excess_of_the_least_direct_gap_over_the_band_gap_in_TASK_in_eV": 0}, "structure": {"cell": {"a": 5.457, "b": 4.82, "c": 8.134, "beta": 107.05}, "sites": [["Li", "2a", 0.0593, 0, 0.3953], ["Li", "2a", 0.1959, 0.5099, 0.0068], ["H", "2a", 0.4719, 0.8927, 0.3149], ["H", "2a", 0.4931, 0.6348, 0.5485], ["S", "2a", 0.209, 0.0122, 0.7919], ["O", "2a", 0.0645, 0.124, 0.621], ["O", "2a", 0.1028, 0.1331, 0.9244], ["O", "2a", 0.1764, 0.7065, 0.79], ["O", "2a", 0.4138, 0.9645, 0.4088], ["O", "2a", 0.4811, 0.0869, 0.8287]], "relaxed_in": "r²SCAN", "starting_structure": "a measured one from the Crystallography Open Database"}, "notes_on_the_results": {"notes": ["Band gap in TASK, by VASP, on the structure that r²SCAN gave: 8.84 eV, direct, at Γ.", "Band gap in r²SCAN itself, by our DFT code in the ground state: 6.48 eV, direct, at Γ."]}, "run_times": {"this_calculation": ["VASP, TASK ground state and band-edge search (20 atoms, 48 k-points): 3.9 min on 16 vCPUs (AMD EPYC)."]}}